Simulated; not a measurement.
{"formula": "CuS", "space_group": "P6_3/mmc", "property": "relaxed structure and ground state", "method": {"name": "optB88-vdW", "program": "VASP 6.6.1", "in_general": "The crystal is relaxed with density functional theory in VASP, a plane-wave PAW code, using optB88-vdW, a nonlocal van der Waals functional, with spin. DFT starts from a learned potential's guess (PET-MAD or PET-OMat) where that lies near the starting structure, and from the starting structure too where the guess goes far. A few collinear magnetic orders are tried wherever a moment survives, and the relaxation keeps the starting symmetry unless such an order lowers it. All this is at 0 K, for perfectly ordered crystals, without zero-point energy, spin–orbit coupling or a Hubbard U. VASP gives the energies, forces and stresses, and our own optimiser moves the atoms and the cell, with the stress corrected for the finite cutoff."}, "values": {"volume_Å3_per_atom": 17.33, "density_g_per_cm3": 4.58, "formation_energy_eV_per_atom": -0.259, "band_gap_eV": 0.0, "magnetic_order": "none"}, "structure": {"cell": {"a": 3.812, "c": 16.526}, "sites": [["Cu", "2c", "1/3", "2/3", 0.25], ["Cu", "4f", "1/3", "2/3", 0.6065], ["S", "2d", "1/3", "2/3", 0.75], ["S", "4e", 0, 0, 0.0645]], "relaxed_in": "optB88-vdW", "starting_structure": "a measured one from the Crystallography Open Database", "before_relaxation": {"space_group": "P6_3/mmc", "cell": {"a": 3.796, "c": 16.382}, "sites": [["Cu", "2c", "1/3", "2/3", 0.25], ["Cu", "4f", "1/3", "2/3", 0.6072], ["S", "2d", "1/3", "2/3", 0.75], ["S", "4e", 0, 0, 0.0637]]}}, "measured": ["Measured at an unlisted temperature: a = 3.796 Å and c = 16.382 Å (Ohmasa et al., Mineralogical Journal, 1977; COD 9009723). The relaxed volume is 1.7% larger. In the measured cell, the relaxed fractional coordinates put every atom within 0.02 Å of its measured place."], "notes_on_the_results": {"notes": ["Relaxed CuS: space group P6_3/mmc, 12 atoms in the primitive cell, 17.33 Å³ per atom, 4.58 g/cm³", "Neighbours: Cu1 has 3 S at 2.20 Å [CuS₃ trigonal plane]. Cu2 has 4 S (3 at 2.31 and 1 at 2.37 Å) [CuS₄ tetrahedron]. S1 has 5 Cu (3 at 2.20 and 2 at 2.37 Å). S2 has 1 S at 2.13 Å and 3 Cu at 2.31 Å. The shortest Cu–Cu distance is 3.24 Å.", "Formation energy: −0.259 eV per atom, from fcc Cu (space group Fm-3m) and orthorhombic S₈ (space group Fddd).", "Magnetism: no moments. No lower state came from starting with parallel spins.", "Band gap (optB88-vdW): none, so it is a metal. Its electrons could fill whole bands, but these overlap the next by at least 1.56 eV. The density of states at the Fermi level, averaged over about 0.1 eV, is 0.30 per eV per atom."]}, "run_times": {"this_calculation": ["VASP, optB88-vdW single point, 4 runs (12 atoms): from 54 s (162 k-points, light settings) to 89 s (162 k-points, spin-polarised, light settings) on 16 vCPUs, summing to 4.7 min.", "The learned potential PET-OMat, finite-difference Hessian to precondition DFT's relaxation (12 atoms): 9 s on 4 vCPUs (Intel Xeon).", "VASP, optB88-vdW relaxation (12 atoms, 128 k-points, 3 steps): 1.9 min on 16 vCPUs (AMD EPYC).", "VASP, optB88-vdW single point with band energies (12 atoms, 300 k-points, bands at 78 k-points): 1.9 min on 16 vCPUs (AMD EPYC).", "Together these used 2.3 vCPU-hours."]}}